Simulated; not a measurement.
{"film": "amorphous LaAlO₃", "guest": "Pt", "charge": "0", "method": "Plane-wave PAW DFT in our DFT code, at Γ, in fixed periodic cells with one added atom of the guest. Many starts were proposed by a learned potential, and r²SCAN found every structure here, with a cutoff of 330 eV, coarse grids and a held total spin. Energies are single points at those structures, with a free spin and the program's search for lower electronic states, in r²SCAN, r²SCAN+rVV10 and PBEsol at 570 eV, and in HSE06 and DD-PBE0 at 510 eV. (The cutoffs are smooth, and the program's warnings quote their upper ends, 10% higher.) Another method may prefer another site, spin or path than r²SCAN's. DD-PBE0 is PBE0 with 1/ε∞ of exact exchange, here 0.29. A full shell with a wide gap was tested for a magnetic state only in r²SCAN. There is no spin–orbit coupling, and no thermal or zero-point term. A cell's highest filled and lowest empty Kohn–Sham levels are given where they lie at the guest, shifted for its images, which can put them outside the gap.", "cells": "The film is modelled by 6 periodic cells, with no surface, which were chosen from 8 for a low energy and a wide gap. First the learned potential PET-MAD-S 1.6 quenched them from the melt at a median rate of about 60 K/ps, with springs to keep hot anions from pairing. r²SCAN, in an earlier build of our DFT code, then aged each by keeping whichever of over 100 local disturbances lowered it, and r²SCAN+rVV10 relaxed it to zero stress. This record uses 2 of them.", "check_against_measurements": "This film and charge haven't been checked. In the method's main check, which it missed, singly charged ions' barriers in SiO₂ and As₂Se₃ were about a quarter too low. Six looser comparisons were from 56% too low to 31% too high, and four disputed or doubtful measurements were missed by factors of 2 to 9.", "known_errors": "Cells' barriers scatter by a median 21% of their mean. A missed chain leaves a barrier too high, and a missed site too low. Searched twice as hard from another seed, 11 barriers under 2.8 eV moved by a mean of 7% (37% at worst). Higher ones are usually too high: 11 moved by a mean of 12% (39% at worst), mostly downwards. The RPA, at r²SCAN's structures, differed from 113 full shells' barriers by a mean of 4%, and VASP's r²SCAN from 14 barriers by 1%. In cells four times as large, 9 barriers at charge +1 moved by a mean of 1.4%, and 3 other saddles weren't found again. Real films have rarer and deeper traps, and other defects, than a few small cells do.", "film_alone": {"atoms_in_a_cell": {"Al": 21, "La": 21, "O": 63}, "density_g_per_cm3": 4.99, "r²SCAN_permittivity_at_Γ_as_a_median_of_three_cells": {"static": 16.14, "optical": 3.48}, "gap_at_Γ_eV": {"r²SCAN": 4.15, "r²SCAN+rVV10": 4.06, "PBEsol": 3.61, "HSE06": 5.2, "DD-PBE0": 6.3}}, "definitions": "A cell's barrier is the highest top on the lowest chain of hops found that takes the guest from its lowest site to a site at least 10 Å away, and counts from the lowest site. The search, in r²SCAN, pulled the guest from the low sites in many directions, ran elastic bands between some of them, converged the saddles that mattered, and relaxed to both sides of each. The other methods were run only at the first site and r²SCAN's one or two highest tops, so they can miss their own highest. It's that atom's own barrier, with no field and no other defect. The charge is the whole cell's, and the barrier has no correction for its images. The film's strain energy is that of its atoms as they stand, with the guest taken away, over the untouched film. Its lasting change compares the last site with the first, each emptied and relaxed. Two of the film's atoms count as bonded up to 0.33 Å over their covalent radii's sum, unless both are Si, Ge, B or P and they share two or more N, O or C neighbours. A bond is listed as broken or made only if their distance also changes by over 0.5 Å, and a metal's contacts with metals, Si or Ge aren't listed.", "this_charge's_mean_energy_over_the_stablest_at_mid-gap_eV": {"r²SCAN": 0.0, "HSE06": 0.05}, "mean_barrier_eV": {"r²SCAN": 2.63, "r²SCAN+rVV10": 2.64, "PBEsol": 2.38, "HSE06": 2.58, "DD-PBE0": 2.6}, "methods_spread_percent_of_r²SCAN's": 10, "methods_agree_on_the_cells'_order": true, "rates": {"about": "log₁₀ of the rate a second of such a move, from each method's mean barrier, with an assumed prefactor of 10¹³ a second, no field, and the film and the charge unchanged. An error of 0.2 eV is 1.5 powers of ten at 400 °C.", "100 °C": {"r²SCAN": -22.5, "r²SCAN+rVV10": -22.7, "PBEsol": -19.1, "HSE06": -21.8, "DD-PBE0": -22.1, "r²SCAN's_slowest_and_fastest_cells": [-25.7, -19.2]}, "400 °C": {"r²SCAN": -6.7, "r²SCAN+rVV10": -6.8, "PBEsol": -4.8, "HSE06": -6.3, "DD-PBE0": -6.5, "r²SCAN's_slowest_and_fastest_cells": [-8.5, -4.9]}}, "by_cell": {"cell 1": {"search": "4 paths that a learned potential proposed, 175 pulls and 13 bands met 128 sites and 27 converged saddles, in 7,615 force calls, of which the last 3,882 gained little or nothing.", "barrier_eV": {"r²SCAN": 2.39, "r²SCAN+rVV10": 2.4, "PBEsol": 2.19, "HSE06": 2.39, "DD-PBE0": 2.4}, "r²SCAN": {"lowest_site": {"film's_bonds_changed": {"broken": {"La–O": 2}, "made": {"La–O": 1}}, "neighbours_Å": "O 2.04, O 2.09, La 2.77, Al 2.88", "guest's_Bader_charge_e": -0.2, "cell's_moment_μB": 0, "highest_filled_level": {"over_the_film's_valence_edge_eV": 0.82, "share_on_the_guest": 0.65}, "film's_strain_energy_eV": 0.93, "atoms_within_3.6_Å_of_the_guest_xyz": "O 0.72 1.60 -1.04; O -0.34 -1.86 0.87; Al -0.40 -2.61 -0.72; La 2.14 -1.05 1.40; Al -2.54 -0.45 -1.28; Al -0.71 2.19 -1.89; La 1.78 -0.33 -2.43; O -1.99 1.00 -2.08; O -1.58 -1.87 -1.85; O -3.02 -0.77 0.37; O 1.09 -2.80 -1.55; O 0.25 1.68 2.93; O -2.16 2.47 1.15; O 2.83 1.32 1.61; O 3.30 -1.07 -0.76"}, "highest_top": {"distance_from_the_lowest_site_Å": 3.1, "film's_bonds_changed_since_then": {"broken": {"Al–O": 1, "La–O": 1}, "made": {"La–O": 2}}, "neighbours_Å": "O 2.10, O 2.17, La 2.58, O 2.60, La 2.82", "guest's_Bader_charge_e": -0.12, "cell's_moment_μB": 0, "highest_filled_level": {"over_the_film's_valence_edge_eV": 1.19, "share_on_the_guest": 0.6}, "film's_strain_energy_eV": 1.61, "atoms_within_3.6_Å_of_the_guest_xyz": "O 1.03 0.91 1.58; O 0.22 -1.70 -1.33; La 2.47 0.06 -0.76; O -1.83 0.47 -1.78; Al -1.12 -1.05 -2.29; O -2.62 -0.57 0.79; Al 1.44 -0.69 2.32; La -1.34 0.89 2.32; O -0.20 -1.38 2.57; Al -2.94 0.63 -0.40; O 2.42 -1.61 1.20; O 1.34 2.69 -1.81; La 1.22 3.24 0.70; O -2.87 2.05 0.60"}, "hops": [{"top_eV": 2.39, "neighbours_at_the_top_Å": "O 2.10, O 2.17, La 2.58, O 2.60, La 2.82", "next_site_eV": 0.46, "neighbours_there_Å": "O 2.02, O 2.03, La 2.71, La 2.88, La 3.43", "guest_moves_Å": 4.6, "film's_largest_move_Å": 0.9, "lesser_sites_passed": 5}, {"top_eV": 1.56, "neighbours_at_the_top_Å": "O 2.02, O 2.45, O 2.49, La 2.74, La 2.92, La 3.68", "next_site_eV": 0.53, "neighbours_there_Å": "O 2.01, O 2.06, La 2.80, La 2.85, La 3.20", "guest_moves_Å": 1.8, "film's_largest_move_Å": 1.5, "lesser_sites_passed": 1}, {"top_eV": 1.17, "neighbours_at_the_top_Å": "O 2.03, O 2.33, O 2.40, La 2.80, La 2.84, La 2.90", "next_site_eV": 0.49, "neighbours_there_Å": "O 2.01, O 2.04, La 2.75, La 2.89, La 2.95", "guest_moves_Å": 1.2, "film's_largest_move_Å": 0.7}, {"top_eV": 1.88, "neighbours_at_the_top_Å": "O 2.00, La 2.77, Al 2.92, La 3.02, La 3.33", "next_site_eV": 0.64, "neighbours_there_Å": "O 2.06, O 2.11, La 2.79, La 2.83, La 3.47", "guest_moves_Å": 1.8, "film's_largest_move_Å": 0.4}, {"top_eV": 1.52, "neighbours_at_the_top_Å": "O 2.04, O 2.45, La 2.79, La 3.04, La 3.09, La 3.34", "next_site_eV": 0.53, "neighbours_there_Å": "O 2.00, O 2.07, La 2.77", "guest_moves_Å": 1.7, "film's_largest_move_Å": 1.2, "lesser_sites_passed": 3}, {"top_eV": 2.22, "neighbours_at_the_top_Å": "O 2.08, O 2.30, Al 2.36, O 2.44, La 2.63", "next_site_eV": 1.23, "neighbours_there_Å": "O 2.04, O 2.06, La 2.67, La 2.86", "guest_moves_Å": 3.5, "film's_largest_move_Å": 0.7, "lesser_sites_passed": 3}], "film's_bonds_changed_at_the_end": {"broken": {"La–O": 4}, "made": {"La–O": 2}}, "lasting_change_in_the_film_eV": 0.0}}, "cell 2": {"search": "7 paths that a learned potential proposed, 207 pulls and 13 bands met 142 sites and 48 converged saddles, in 8,904 force calls, of which the last 4,768 gained little or nothing.", "barrier_eV": {"r²SCAN": 2.87, "r²SCAN+rVV10": 2.88, "PBEsol": 2.57, "HSE06": 2.77, "DD-PBE0": 2.8}, "r²SCAN": {"lowest_site": {"film's_bonds_changed": {"broken": {"La–O": 1}, "made": {"La–O": 1}}, "neighbours_Å": "O 2.01, O 2.05, La 2.97, La 3.64", "guest's_Bader_charge_e": -0.3, "cell's_moment_μB": 0, "highest_filled_level": {"over_the_film's_valence_edge_eV": 0.87, "share_on_the_guest": 0.62}, "film's_strain_energy_eV": 0.91, "atoms_within_3.6_Å_of_the_guest_xyz": "O -1.66 -0.66 -0.92; O 1.78 0.78 0.64; Al -0.61 -1.16 -2.30; Al 2.33 -0.78 1.30; La 2.02 1.09 -1.89; O 1.26 -1.64 2.42; O -2.86 1.11 0.97; La 0.48 3.02 1.05; La -2.43 1.75 -1.22; O -0.55 1.79 2.68; Al -2.02 0.89 2.47; O -0.10 -2.81 -1.81; O -0.31 1.76 -2.83; O 0.88 -0.77 -3.22; O 2.70 -2.10 0.18"}, "highest_top": {"distance_from_the_lowest_site_Å": 7.4, "film's_bonds_changed_since_then": {"broken": {"Al–O": 1, "La–O": 2}, "made": {"Al–O": 1, "La–O": 1}}, "neighbours_Å": "O 2.03, O 2.60, Al 2.69, La 2.88", "guest's_Bader_charge_e": -0.25, "cell's_moment_μB": 0, "highest_filled_level": {"over_the_film's_valence_edge_eV": 1.45, "share_on_the_guest": 0.68}, "lowest_empty_level": {"over_the_film's_valence_edge_eV": 3.75, "share_on_the_guest": 0.33}, "film's_strain_energy_eV": 1.19, "atoms_within_3.6_Å_of_the_guest_xyz": "O 1.82 0.85 -0.34; Al 2.09 0.65 1.38; O -2.45 0.64 0.59; Al -2.12 -0.86 1.43; O -1.85 -2.08 0.16; O -0.83 -0.53 2.65; O -0.60 -0.98 -2.59; La -2.06 0.80 -1.86; La 1.72 -0.65 -2.28; O 1.25 2.11 2.07; O 2.09 -0.78 2.40; Al 0.61 -1.51 2.96; O -0.19 2.18 -2.60"}, "hops": [{"top_eV": 1.84, "neighbours_at_the_top_Å": "O 2.00, La 2.79, Al 2.86, La 2.95", "next_site_eV": 0.93, "neighbours_there_Å": "O 2.03, O 2.07, O 2.57, La 2.69", "guest_moves_Å": 2.2, "film's_largest_move_Å": 1.2, "lesser_sites_passed": 1}, {"top_eV": 2.61, "neighbours_at_the_top_Å": "O 2.15, O 2.28, O 2.52, La 2.57, La 2.90", "next_site_eV": 0.95, "neighbours_there_Å": "O 2.03, O 2.06, La 2.88, La 3.06", "guest_moves_Å": 3.8, "film's_largest_move_Å": 2.2, "lesser_sites_passed": 3}, {"top_eV": 2.51, "neighbours_at_the_top_Å": "O 2.13, O 2.46, Al 2.51, La 2.79, La 3.06", "next_site_eV": 0.95, "neighbours_there_Å": "O 2.01, O 2.04, La 2.83, La 3.51", "guest_moves_Å": 3.2, "film's_largest_move_Å": 1.6, "lesser_sites_passed": 3}, {"top_eV": 2.5, "neighbours_at_the_top_Å": "O 2.05, O 2.45, O 2.53, Al 2.73, Al 2.76, La 2.84", "next_site_eV": 1.53, "neighbours_there_Å": "O 2.09, O 2.12, Al 2.78, La 2.86, Al 3.04", "guest_moves_Å": 2.4, "film's_largest_move_Å": 1.1, "lesser_sites_passed": 1}, {"top_eV": 2.87, "neighbours_at_the_top_Å": "O 2.03, O 2.60, Al 2.69, La 2.88", "next_site_eV": 1.38, "neighbours_there_Å": "O 2.05, O 2.06, La 2.81, Al 3.07", "guest_moves_Å": 2.8, "film's_largest_move_Å": 1.2, "lesser_sites_passed": 2}, {"top_eV": 2.78, "neighbours_at_the_top_Å": "O 2.00, O 2.15, Al 2.41, La 3.12, La 3.34", "next_site_eV": 0.56, "neighbours_there_Å": "O 2.00, O 2.06, La 2.81, La 3.75", "guest_moves_Å": 3.3, "film's_largest_move_Å": 1.1, "lesser_sites_passed": 6}], "film's_bonds_changed_at_the_end": {"broken": {"La–O": 4}, "made": {"La–O": 2}}, "lasting_change_in_the_film_eV": 0.0}}}, "run_times": ["further relaxations at one charge, in r²SCAN at the searches' cutoff, in our DFT code, 2 runs (106 atoms): 108 to 113 s each on one H100.", "a stretch of the search for hops, in r²SCAN at the searches' cutoff, in our DFT code, 4 runs (106 atoms): 379 to 584 s each on one H100.", "searches for saddles and their ends with a learned potential, and not DFT, 4 runs (106 atoms): 230 to 448 s each on one shared H100.", "saddles from proposed paths, in r²SCAN at the searches' cutoff, in our DFT code, 2 runs (106 atoms): 108 to 129 s each on one H100.", "bands that could complete a lower chain, in r²SCAN at the searches' cutoff, in our DFT code, 2 runs (106 atoms): 49 to 68 s each on one H100.", "single points in r²SCAN, with the search for lower states, in our DFT code, 6 runs (105 to 106 atoms): 195 to 639 s each on 8 vCPUs (AMD EPYC 9755).", "single points in r²SCAN, then r²SCAN+rVV10, then PBEsol, with the search for lower states, in our DFT code, 6 runs (106 atoms): 222 to 341 s each on 8 vCPUs (AMD EPYC 9755).", "single points in HSE06, then DD-PBE0, with the search for lower states, in our DFT code, 6 runs (106 atoms): 30 to 41 s each on one H100.", "relaxations of the film with the guest taken out, in r²SCAN at the searches' cutoff, in our DFT code, 2 runs (105 atoms): 258 to 381 s each on 4 vCPUs (AMD EPYC 9755)."]}